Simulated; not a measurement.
{"formula": "V2Te2O9", "space_group": "Fdd2", "property": "band gap under pressure", "method": {"name": "r²SCAN, from cells of slightly less and more volume with the shape and atoms relaxed, at 0 K", "program": "dft", "known_error": "In our tests of r²SCAN on nine mostly stiff crystals without moments, the gap's dE/d ln V was on average 1.0 eV from the measured one and its dE/dP 7 meV per GPa, though a soft crystal's error per GPa can be many times that."}, "notes": ["The slopes leave out spin–orbit coupling, which can change them.", "The remaining notes are on the crystal's structure and ground state.", "In our tests on thirteen oxides of pentavalent V, the gap in r²SCAN was from 13% narrower than the measured one to 30% wider, and more often wider."], "values": {"gap_slope_with_pressure_meV_per_GPa": -50.1, "gap_slope_with_log_volume_eV": 1.96, "least_direct_gap_slope_with_log_volume_eV": 1.96, "hydrostatic_bulk_modulus_GPa": 39.1}, "structure": {"cell": {"a": 6.82, "b": 28.246, "c": 7.191}, "sites": [["V", "16b", 0.0518, 0.1594, 0], ["Te", "16b", 0.0668, 0.2024, 0.4535], ["O", "8a", 0, 0, 0.1203], ["O", "16b", 0.0036, 0.0961, 0.2053], ["O", "16b", 0.0221, 0.3055, 0.7089], ["O", "16b", 0.035, 0.108, 0.8248], ["O", "16b", 0.1053, 0.2022, 0.8634]], "relaxed_in": "r²SCAN", "starting_structure": "a measured one from the Crystallography Open Database"}, "ground_state": {"method": "r²SCAN", "program": "dft", "energy_above_hull_meV_per_atom": 0, "band_gap_eV": 2.53, "band_gap_with_spin_orbit_eV": 2.53, "magnetic_order": "none"}, "notes_on_the_results": {"notes": ["With 2% less and more volume (steps of 0.02 in ln V), and the shape and atoms relaxed, the pressure changes by +0.83 and −0.73 GPa, which is a bulk modulus of 39.1 GPa. Each 1% of volume changes a by 0.34%, b by 0.40% and c by 0.26%.", "The r²SCAN gap changes by −41 meV when squeezed and by +37 meV when stretched, so dE/d ln V is 1.96 eV and dE/dP is −50.1 meV per GPa.", "The gap stays direct, so the least direct gap has nearly the same slope."]}, "run_times": {"this_property": ["r²SCAN relaxation in a fixed cell, 8 runs (26 atoms, 128 k-points): from 20 s (1 step) to 62 s (7 steps) on 16 vCPUs (AMD EPYC), summing to 5.8 min.", "r²SCAN single point with band energies, 3 runs (26 atoms, bands at 25 k-points): from 10 s (25 k-points) to 13 s (35 k-points) on 16 vCPUs (AMD EPYC), summing to 35 s.", "Together these used 1.7 vCPU-hours."]}}